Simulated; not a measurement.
{"formula": "Cu3NbS4", "space_group": "P-43m", "property": "surface energy and band edges", "of": {"face": "(1 1 0)", "termination": "half a plane of Cu2S2, with CuNbS2 at 1.91 Å beneath it as cut"}, "method": {"name": "r²SCAN on a slab, with HSE06 for the band edges that are marked so", "program": "dft", "known_error": "In our tests on ten faces, ionisation energies were on average 0.4 eV off in HSE06 and 0.8 in r²SCAN, and up to 1.1 and 1.7 too low (MgO), and seven faces' affinities 0.3 and 0.4 eV off on average, and up to 0.9 and 1.2; the surface energy is untested."}, "notes": ["The band edges are the crystal's own, and leave out the face's states in the gap.", "The cut leaves half of one plane on each side, and a face that ends in a whole plane can have very different values.", "The cut breaks 9.4 Cu–S (2.35 Å) and 4.7 Cu–Nb (2.74 Å) bonds per nm², for the two new faces together.", "The Cu–Nb pairs were taken for bonds by their distances alone. Here those atoms are at most weakly bonded to each other, so those pairs are better read as contacts.", "The slab is bare and stoichiometric. A learned potential (PET-OMat) chose its cut and starting positions, from which r²SCAN relaxed it, with its middle held. A reconstruction may have been missed.", "The remaining notes are on the crystal's structure and ground state.", "r²SCAN puts Cu's and Ag's filled d levels too high, so such a compound's gap is typically 0.6 to 1.1 eV too narrow, and can close."], "structure": {"cell": {"a": 5.485}, "sites": [["Cu", "3c", 0, 0.5, 0.5], ["Nb", "1b", 0.5, 0.5, 0.5], ["S", "4e", 0.2568, 0.2568, 0.2568]], "relaxed_in": "r²SCAN", "starting_structure": "a measured one from the Crystallography Open Database", "slab": {"atoms": 40, "thickness_A": 19.4, "surface_cell": {"a": 5.48, "b": 7.76, "gamma": 90.0}}}, "values": {"surface_energy_J_per_m2": 0.65, "ionisation_energy_eV": 5.03, "electron_affinity_eV": 3.2, "ionisation_energy_hse06_eV": 5.56, "electron_affinity_hse06_eV": 2.93, "gap_at_face_eV": 1.63, "empty_surface_states_below_conduction_bottom_eV": 0.2, "tensile_surface_stress_averaged_over_directions_N_per_m": 0.1, "outer_atoms_move_out_from_slab_middle_A": {"S": 0.0, "Cu": -0.4}}, "ground_state": {"method": "r²SCAN", "program": "dft", "energy_above_hull_meV_per_atom": 0, "magnetic_order": "none"}, "run_times": {"this_property": ["The learned potential PET-OMat, first guess at the structure, which DFT may not use (8 atoms): 7 s on 4 vCPUs (AMD EPYC).", "The learned potential PET-OMat, screening and relaxations of candidate slabs, 4 runs (at most 128 atoms): from 42 s (1 face) to 3.9 min (8 faces) on 16 vCPUs (AMD EPYC), summing to 6.7 min.", "r²SCAN relaxation in a fixed cell, 4 runs (9 k-points, cell with vacuum): from 21 s (24 atoms, 4 steps) to 33 s (48 atoms, 5 steps) on 16 vCPUs (AMD EPYC), summing to 1.9 min.", "r²SCAN single point, 11 runs: from 8 s (8 atoms, 72 k-points) to 2.5 min (8 atoms, 1,218 k-points) on 4 vCPUs (AMD EPYC), summing to 7.5 min.", "r²SCAN single point, 6 runs (cell with vacuum): from 22 s (64 atoms, 9 k-points) to 2.8 min (64 atoms, 42 k-points) on 16 vCPUs (AMD EPYC), summing to 5.8 min.", "r²SCAN single point with band energies, 2 runs (cell with vacuum): 55 s (64 atoms, 9 k-points, bands at 10 k-points) and 68 s (40 atoms, 12 k-points, bands at 29 k-points) on 16 vCPUs (AMD EPYC).", "r²SCAN single point with band energies (8 atoms, 54 k-points, bands at 1 k-point): 7 s on 4 vCPUs (AMD EPYC).", "HSE06 single point with band energies (8 atoms, 54 k-points, bands at 5 k-points): 16 s on 16 vCPUs (AMD EPYC).", "HSE06 single point, 2 runs (cell with vacuum): 5.4 min (24 atoms, 6 k-points) and 22 min (48 atoms, 4 k-points) on 16 vCPUs (AMD EPYC).", "Together these used 12 vCPU-hours.", "These runs were for 5 cuts of its faces together."]}}